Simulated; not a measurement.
{"formula": "SmB3O6", "space_group": "C2/c", "property": "electric field gradients and quadrupole couplings", "method": {"name": "r²SCAN", "program": "our DFT code", "known_error": "In our tests on 74 crystals, 83 quadrupole couplings of various elements lay typically 10% from the measured ones, and within 25% four times in five, though small ones can be far off."}, "notes": ["The gradients are for atoms at rest. Vzz is the tensor's principal value of largest size. A coupling is the size of eQVzz/h, for the isotope's tabulated quadrupole moment Q (Stone, IAEA, INDC(NDS)-0833, 2021). A site's number counts its element's sites in the structure's order.", "Any hyperfine field from the 4f moments of Sm is left out.", "The remaining notes are on the crystal's structure and ground state.", "A real form can lie above another if it is made at high pressure or temperature. DFT can also misrank two forms, as r²SCAN puts rutile above anatase, and hcp Co above bcc.", "Sm is calculated as trivalent, with its 4f electrons held in the core, so their moment and levels are left out. Its PAW file is pslibrary's, regenerated with an added f projector that was set by agreement with VASP.", "Sm's empty 4f level may really lie below the conduction band, and narrow the gap.", "The gap in r²SCAN is usually too narrow, unless a real 4f level lies inside it."], "caution": "Some of these results are doubtful; see the notes after them.", "structure": {"cell": {"a": 9.711, "b": 8.047, "c": 6.284, "beta": 126.3}, "sites": [["Sm", "4e", 0, 0.1995, 0.25], ["B", "4e", 0, 0.7796, 0.25], ["B", "8f", 0.2251, 0.4347, 0.0864], ["O", "8f", 0.1051, 0.1104, 0.7092], ["O", "8f", 0.1018, 0.3127, 0.9945], ["O", "8f", 0.2003, 0.4092, 0.503]], "relaxed_in": "r²SCAN", "starting_structure": "a measured one from the Crystallography Open Database"}, "values": {"sites": {"Sm": {"Vzz_1e21_V_per_m2": null}, "B1": {"Vzz_1e21_V_per_m2": 0.156, "asymmetry": 0.91, "Vzz_axis": "at 68° to its shortest bond (to O)", "isotope": "11B", "quadrupole_coupling_size_MHz": 0.153, "highest_NQR_line_MHz": 0.086}, "B2": {"Vzz_1e21_V_per_m2": 2.79, "asymmetry": 0.43, "Vzz_axis": "at 87° to its shortest bond (to O)", "isotope": "11B", "quadrupole_coupling_size_MHz": 2.73, "highest_NQR_line_MHz": 1.41}, "O1": {"Vzz_1e21_V_per_m2": 8.47, "asymmetry": 0.94, "isotope": "17O", "quadrupole_coupling_size_MHz": 5.25, "highest_NQR_line_MHz": 1.4}, "O2": {"Vzz_1e21_V_per_m2": 9.72, "asymmetry": 0.98, "isotope": "17O", "quadrupole_coupling_size_MHz": 6.01, "highest_NQR_line_MHz": 1.6}, "O3": {"Vzz_1e21_V_per_m2": -5.38, "asymmetry": 0.53, "isotope": "17O", "quadrupole_coupling_size_MHz": 3.33, "highest_NQR_line_MHz": 0.953}}}, "ground_state": {"method": "r²SCAN", "program": "our DFT code", "energy_above_hull_meV_per_atom": 17, "magnetic_order_without_4f_moments": "none"}, "notes_on_the_results": {"notes": ["In 10²¹ V/m², Vzz comes out as −11.4 (asymmetry 0.32) at Sm. That isn't given as a value, since the 4f electrons are frozen as a round shell, which leaves out their own gradient.", "By Löwdin's projections, B1's p orbital along the axis of Vzz holds 0.58 electrons, and the two across it 0.59 each on average; B2's p orbital along the axis of Vzz holds 0.48 electrons, and the two across it 0.64 each on average. These counts move charge from anions to cations, so they compare only between sites with like neighbours, and to about 0.03 electron. In our tests an imbalance of under 0.2 electron followed the gradient poorly.", "Where the asymmetry is near 1, Vzz's sign and axis say little.", "The remaining notes are on the crystal's structure and ground state.", "The crystal lies 17 meV per atom above another structure of this formula, one from the Materials Project in space group Pnma."]}, "run_times": {"this_property": ["Our DFT code, r²SCAN single point with electric field gradients (20 atoms, 6×6×6 k-mesh): 9 s on 16 vCPUs (AMD EPYC).", "Our DFT code, r²SCAN single point (20 atoms, 6×6×6 k-mesh): 10 s on 16 vCPUs (AMD EPYC).", "Together these used 5.1 vCPU-minutes."]}}